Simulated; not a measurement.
{"material": "amorphous SiO₂/largely crystalline HfO₂ with an oxide layer of 50% P and 50% V, at 10.9×10¹⁴ cations/cm²", "family": "thinner and thicker dipole layers between amorphous silica and largely crystalline hafnia", "design": {"dopant": "P", "codopant": "V", "share": 50, "cations": 12}, "added_cations_1e14_per_cm2": {"P": 5.44, "V": 5.44}, "method": "Learned potentials made this structure. NEP89 quenched the two films, and PET-MAD relaxed them, and then, with every mass set to 25 u, melted the middle of the stack at 5000 K, held it at 3200 K for 4.5 ps, cooled it to 1400 K in 9 ps and then to 100 K, and relaxed it. r²SCAN at 500 eV (PAW, Γ point, dipole correction) then relaxed it for up to 12 steps, towards 0.12 eV/Å. Atoms tagged 0 stayed where the potentials put them, and those tagged 2 moved as one body. The undoped stacks' and crystalline oxides' values were calculated beforehand in the DFT code, with the same PAW files. A threshold shift is the vacuum step of a blank, which is the same stack with a layer of HfO₂, less this stack's. In trials with P alone, at eight cations a cell, no chain of bonds joined the silica to the hafnia in 3 of 16 cells. The shift of such a cell is that of two separate faces with the oxide between them, and not of a bonded gate stack. The blank's layer has as many cations as this one. What HSE06 adds to the blank is taken from a blank with eight. No cell was tested for whether bonds still join the silica to the hafnia.", "check_against_measurements": "At this dose the method failed its check. With La, Al and Y, mean shifts from the blank were 0.37 V off, where predicting no shift gives 0.29, though the three came out in the measured order. From the stack with no layer, which wasn't the check's zero, they were 0.20 V off. The measured values were interpolated or scaled from other doses, and the other elements and quantities are unchecked at this one. No measured shift was compared for P. No measured shift was compared for V.", "limits": "There is no silicon channel, gate metal or fixed charge, and the layer was put at the interface by hand. The potentials have no explicit long-range electrostatics. PET-MAD's energies favour large dipoles more than r²SCAN's do, so it probably exaggerates differences between layers. The slab's free faces can set its gap. The melt's height is fixed by an assumed volume for each oxide, which the added thickness mostly repeats.", "note": "This is one small glass. Its step scatters from glass to glass by 0.6 to 1.2 V, depending on the layer, so only the mean of many is a prediction. A state's shares are as the DFT code divides it among the atoms, and another division would give other shares.", "zero_of_the_shifts": "The blank only adds HfO₂ to HfO₂, which should shift nothing, yet its vacuum step lies 0.41 ± 0.05 V from that of the stack with no layer, for an unknown cause. So the zero of these shifts is unsure by about that much, and those from the blank were mostly more negative than the measured ones.", "r2SCAN": {"vacuum_step_hafnia_less_silica_eV": -0.228, "slab_gap_eV": 1.411, "highest_filled_state_shares": {"O": 0.95, "Si": 0.0, "Hf": 0.05, "V": 0.0, "P": 0.0}, "lowest_empty_state_shares": {"O": 0.25, "Si": 0.02, "Hf": 0.0, "V": 0.73, "P": 0.0}, "threshold_shift_V": -1.901, "largest_force_left_eV_per_angstrom": 0.098, "dopants": {"P": {"effective_coordination_number": 3.88, "oxygen_bond_angstrom": 1.535, "share_of_its_oxygens_on_Si": 0.14, "share_of_its_oxygens_on_Hf": 0.55}, "V": {"effective_coordination_number": 3.54, "oxygen_bond_angstrom": 1.712, "share_of_its_oxygens_on_Si": 0.17, "share_of_its_oxygens_on_Hf": 0.39}}, "Si_O_Si_bridges": 44, "oxygens_on_one_Si": 8, "O_O_bonds": 0}, "structure_from_the_learned_potentials": {"cell_angstrom": [10.5, 10.5, 32.0], "elements": "O Si O O O O O O O O O O O Si Si Si O O Si Si O O O O Si Si O Si Si O Si O Si O O O O Si O Si Si O O O Si O O O O O Si O O O O O O O Si O Si O Si O O Si Si Si Si O O O O Hf O O O Hf O O O Hf O O Hf O O Hf Hf O O Hf O O O O Hf O O O O Hf Hf O Hf O Hf Hf O Hf O O O Hf O O Hf O O Hf O O O Hf Hf O Hf O O O O Hf Hf O O Hf O O O O O Hf O O V O P O O O O O O O P O P V P O O O V P O O O O V O O O O O O O O V V O P O O O O O", "tags": "100110001110111100110010000011100110110001111101011010011110000111001100121121222111221122211111122121222221211212221121221121112212211221112221111111111111111111111111111111111111111111", "positions_angstrom": [[6.931, 3.854, 18.247], [8.002, 7.991, 6.071], [7.133, 3.147, 7.442], [7.862, 6.561, 9.53], [2.629, 5.53, 10.817], [8.863, 3.274, 5.534], [6.727, 7.056, 5.684], [1.797, 2.548, 8.521], [2.625, 7.276, 12.678], [3.927, 8.62, 10.662], [4.256, 3.77, 9.702], [3.029, 1.208, 6.607], [10.059, 10.047, 12.188], [6.868, 0.048, 11.585], [10.331, 3.929, 11.86], [3.711, 8.485, 12.283], [7.755, 9.486, 5.409], [6.931, 1.698, 5.185], [5.221, 2.857, 10.63], [4.235, 0.932, 12.55], [6.109, 5.636, 7.817], [7.339, 0.576, 7.545], [0.102, 3.729, 10.25], [2.779, 5.827, 8.422], [5.842, 5.8, 6.23], [6.678, 1.872, 8.312], [9.803, 2.257, 7.989], [6.895, 0.259, 5.986], [4.933, 9.207, 9.511], [5.068, 8.074, 13.071], [2.334, 5.678, 12.362], [10.271, 7.116, 8.202], [10.006, 3.238, 6.671], [9.3, 5.808, 14.746], [5.843, 3.507, 11.999], [5.298, 10.439, 5.989], [5.12, 6.035, 10.137], [6.43, 4.008, 13.43], [10.113, 4.796, 7.117], [2.876, 5.554, 6.823], [8.895, 7.682, 8.86], [6.594, 2.393, 9.853], [4.972, 7.146, 15.794], [5.997, 10.239, 10.228], [9.113, 8.79, 11.719], [8.956, 4.72, 12.211], [8.03, 8.326, 7.655], [10.234, 2.379, 12.424], [1.516, 6.285, 6.238], [5.121, 3.864, 14.497], [9.766, 1.043, 11.593], [4.183, 9.732, 8.154], [7.555, 9.155, 12.055], [0.881, 2.665, 6.022], [4.234, 6.1, 6.099], [9.299, 8.642, 10.102], [3.367, 10.058, 12.711], [5.827, 0.591, 12.72], [3.719, 5.301, 9.687], [3.01, 3.944, 6.629], [10.464, 6.344, 6.778], [6.355, 4.455, 5.414], [4.367, 0.51, 7.192], [0.904, 4.947, 12.573], [0.079, 1.135, 10.181], [6.282, 6.549, 9.132], [2.219, 2.569, 6.941], [7.271, 3.165, 5.829], [0.339, 2.436, 9.254], [5.829, 8.056, 8.872], [9.401, 7.14, 5.772], [5.075, 1.674, 8.095], [5.062, 0.128, 21.905], [9.185, 10.114, 26.387], [8.929, 3.454, 21.553], [2.615, 9.406, 22.17], [5.685, 8.651, 24.994], [9.287, 5.466, 22.267], [2.185, 0.874, 24.807], [2.186, 3.399, 24.996], [7.436, 0.908, 26.763], [7.416, 3.71, 20.117], [5.773, 3.566, 21.207], [10.344, 10.05, 22.634], [7.434, 7.532, 25.284], [3.933, 6.158, 26.755], [7.926, 5.635, 20.292], [4.369, 2.138, 20.92], [2.186, 10.116, 26.389], [3.936, 8.966, 26.815], [9.183, 0.868, 24.804], [6.653, 0.05, 23.042], [8.645, 8.334, 20.595], [0.609, 2.209, 23.182], [2.24, 2.457, 17.629], [7.409, 5.503, 22.925], [6.712, 3.283, 16.376], [3.935, 0.908, 26.759], [2.185, 8.649, 24.996], [7.628, 7.592, 14.751], [5.686, 6.125, 24.802], [4.319, 8.718, 21.505], [3.935, 2.283, 25.288], [9.185, 3.394, 24.999], [5.685, 4.868, 26.384], [7.432, 3.718, 26.814], [3.934, 7.535, 25.286], [1.077, 1.402, 19.018], [7.434, 8.966, 26.811], [7.173, 7.287, 19.577], [3.288, 2.146, 22.705], [0.436, 3.715, 26.814], [5.613, 7.012, 20.989], [5.686, 10.117, 26.387], [9.187, 8.645, 24.996], [0.432, 6.156, 26.764], [9.293, 1.63, 22.309], [4.337, 7.534, 23.122], [9.188, 6.118, 24.803], [1.736, 0.627, 22.232], [2.179, 6.123, 24.805], [3.936, 3.718, 26.813], [3.88, 4.764, 22.943], [2.105, 4.001, 22.897], [0.435, 7.529, 25.289], [4.188, 1.667, 11.099], [5.491, 5.832, 22.658], [8.085, 0.126, 21.673], [0.436, 8.965, 26.815], [7.434, 6.159, 26.755], [7.511, 8.68, 23.149], [2.185, 4.867, 26.387], [7.434, 2.281, 25.289], [0.408, 4.87, 23.167], [7.412, 1.911, 23.243], [0.436, 2.28, 25.288], [5.685, 3.4, 24.993], [2.647, 1.187, 20.382], [1.734, 5.411, 18.709], [9.919, 7.451, 22.667], [5.688, 0.874, 24.807], [9.185, 4.866, 26.387], [0.433, 0.906, 26.759], [8.157, 1.849, 19.458], [5.963, 8.134, 14.629], [2.782, 3.606, 15.408], [8.406, 1.126, 18.157], [2.859, 8.054, 17.371], [5.482, 1.109, 19.461], [5.734, 6.782, 18.162], [0.647, 7.899, 18.958], [3.402, 8.706, 19.682], [9.815, 0.568, 18.154], [7.233, 10.443, 18.068], [5.378, 6.079, 16.865], [2.208, 10.334, 18.121], [0.971, 4.598, 19.835], [8.547, 6.06, 13.338], [3.626, 3.528, 14.212], [9.477, 9.008, 15.98], [0.004, 5.535, 20.498], [3.639, 2.077, 13.592], [9.012, 7.525, 16.194], [3.228, 9.247, 18.286], [7.441, 3.234, 14.394], [4.169, 5.152, 17.092], [0.217, 6.787, 16.647], [0.231, 1.166, 20.822], [1.361, 7.016, 17.889], [6.815, 5.592, 13.274], [8.129, 1.887, 16.872], [6.064, 9.18, 19.84], [0.344, 3.376, 19.158], [4.708, 9.829, 17.845], [8.227, 7.483, 17.69], [5.911, 9.594, 15.207], [9.378, 7.416, 12.519], [9.091, 8.861, 22.167], [3.659, 3.35, 17.549], [3.336, 4.623, 13.134], [5.87, 10.303, 18.848], [8.139, 1.055, 11.396], [4.925, 2.441, 16.804], [2.025, 4.083, 20.85], [4.053, 3.303, 19.166], [6.55, 5.333, 16.222]]}, "structure_after_r2SCAN": {"cell_angstrom": [10.5, 10.5, 32.0], "elements": "O Si O O O O O O O O O O O Si Si Si O O Si Si O O O O Si Si O Si Si O Si O Si O O O O Si O Si Si O O O Si O O O O O Si O O O O O O O Si O Si O Si O O Si Si Si Si O O O O Hf O O O Hf O O O Hf O O Hf O O Hf Hf O O Hf O O O O Hf O O O O Hf Hf O Hf O Hf Hf O Hf O O O Hf O O Hf O O Hf O O O Hf Hf O Hf O O O O Hf Hf O O Hf O O O O O Hf O O V O P O O O O O O O P O P V P O O O V P O O O O V O O O O O O O O V V O P O O O O O", "tags": "100110001110111100110010000011100110110001111101011010011110000111001100121121222111221122211111122121222221211212221121221121112212211221112221111111111111111111111111111111111111111111", "positions_angstrom": [[7.185, 3.543, 17.983], [8.002, 7.991, 6.071], [7.133, 3.147, 7.442], [7.86, 6.56, 9.527], [2.641, 5.408, 10.819], [8.863, 3.274, 5.534], [6.727, 7.056, 5.684], [1.797, 2.548, 8.521], [2.533, 7.245, 12.596], [3.852, 8.556, 10.579], [4.244, 3.734, 9.584], [3.029, 1.208, 6.607], [10.03, 10.027, 12.191], [6.833, 0.002, 11.587], [10.266, 3.907, 11.797], [3.649, 8.419, 12.2], [7.755, 9.486, 5.409], [6.931, 1.698, 5.185], [5.154, 2.789, 10.531], [4.165, 0.882, 12.442], [6.109, 5.636, 7.817], [7.339, 0.576, 7.545], [0.1, 3.709, 10.207], [2.779, 5.827, 8.422], [5.842, 5.8, 6.23], [6.678, 1.872, 8.312], [9.803, 2.257, 7.989], [6.895, 0.259, 5.986], [4.907, 9.163, 9.495], [5.02, 7.952, 12.922], [2.265, 5.637, 12.336], [10.271, 7.116, 8.202], [10.006, 3.238, 6.671], [9.286, 5.57, 14.557], [5.694, 3.465, 11.9], [5.298, 10.439, 5.989], [5.117, 5.993, 10.139], [6.359, 3.904, 13.308], [10.113, 4.796, 7.117], [2.876, 5.554, 6.823], [8.895, 7.682, 8.86], [6.59, 2.358, 9.847], [5.061, 6.864, 15.575], [5.971, 10.169, 10.233], [9.09, 8.767, 11.721], [8.868, 4.695, 12.023], [8.03, 8.326, 7.655], [10.17, 2.371, 12.39], [1.516, 6.285, 6.238], [5.07, 3.717, 14.375], [9.73, 1.014, 11.579], [4.183, 9.732, 8.154], [7.528, 9.116, 12.078], [0.881, 2.665, 6.022], [4.234, 6.1, 6.099], [9.272, 8.655, 10.096], [3.33, 9.993, 12.625], [5.76, 0.578, 12.675], [3.72, 5.263, 9.671], [3.01, 3.944, 6.629], [10.464, 6.344, 6.778], [6.355, 4.455, 5.414], [4.367, 0.51, 7.192], [0.82, 4.932, 12.512], [0.067, 1.109, 10.174], [6.278, 6.526, 9.142], [2.219, 2.569, 6.941], [7.271, 3.165, 5.829], [0.34, 2.408, 9.248], [5.804, 8.019, 8.848], [9.401, 7.14, 5.772], [5.075, 1.674, 8.095], [5.219, -0.263, 21.641], [9.368, 9.765, 26.144], [9.107, 3.028, 21.294], [2.75, 9.021, 21.89], [5.867, 8.302, 24.751], [9.438, 5.058, 22.026], [2.367, 0.525, 24.564], [2.368, 3.05, 24.752], [7.618, 0.559, 26.52], [7.623, 3.291, 19.872], [5.999, 3.007, 20.914], [10.487, 9.648, 22.393], [7.616, 7.183, 25.04], [4.116, 5.81, 26.512], [8.06, 5.249, 20.064], [4.512, 1.706, 20.649], [2.368, 9.767, 26.145], [4.119, 8.617, 26.572], [9.366, 0.519, 24.561], [6.785, -0.336, 22.813], [8.758, 8.006, 20.302], [0.78, 1.823, 22.93], [2.404, 2.02, 17.476], [7.561, 5.075, 22.676], [6.814, 2.975, 16.177], [4.118, 0.559, 26.516], [2.368, 8.3, 24.753], [7.672, 7.389, 14.553], [5.868, 5.776, 24.559], [4.443, 8.334, 21.237], [4.117, 1.934, 25.045], [9.367, 3.045, 24.756], [5.868, 4.519, 26.141], [7.614, 3.369, 26.571], [4.116, 7.186, 25.042], [1.15, 0.941, 18.77], [7.616, 8.617, 26.567], [7.303, 6.897, 19.372], [3.432, 1.751, 22.416], [0.619, 3.366, 26.571], [5.765, 6.624, 20.756], [5.868, 9.768, 26.144], [9.369, 8.296, 24.753], [0.615, 5.807, 26.521], [9.44, 1.227, 22.127], [4.517, 7.202, 22.885], [9.371, 5.769, 24.56], [1.875, 0.241, 21.95], [2.362, 5.774, 24.562], [4.118, 3.369, 26.57], [4.051, 4.381, 22.589], [2.266, 3.605, 22.63], [0.617, 7.18, 25.046], [4.133, 1.573, 10.964], [5.65, 5.486, 22.444], [8.23, -0.262, 21.46], [0.618, 8.616, 26.572], [7.617, 5.81, 26.512], [7.664, 8.285, 22.899], [2.367, 4.518, 26.144], [7.616, 1.932, 25.046], [0.578, 4.488, 22.906], [7.57, 1.526, 23.01], [0.618, 1.931, 25.045], [5.867, 3.051, 24.75], [2.753, 0.786, 20.104], [1.83, 4.88, 18.403], [10.022, 7.053, 22.341], [5.87, 0.525, 24.563], [9.368, 4.517, 26.144], [0.615, 0.557, 26.516], [8.171, 1.392, 19.152], [5.988, 7.906, 14.44], [2.75, 3.433, 15.364], [8.448, 0.688, 17.848], [2.923, 7.591, 17.101], [5.492, 0.677, 19.097], [5.852, 6.513, 17.932], [0.793, 7.369, 18.736], [3.5, 8.222, 19.416], [9.863, 0.154, 17.847], [7.284, 9.987, 17.753], [5.471, 5.791, 16.657], [2.272, 9.854, 17.883], [1.053, 4.122, 19.566], [8.48, 5.987, 13.218], [3.562, 3.442, 14.144], [9.64, 8.65, 15.759], [0.11, 5.094, 20.208], [3.507, 2.045, 13.415], [9.137, 7.177, 15.98], [3.3, 8.773, 18.029], [7.418, 3.063, 14.142], [4.267, 4.885, 16.918], [0.318, 6.37, 16.387], [0.329, 0.733, 20.566], [1.477, 6.514, 17.625], [6.745, 5.486, 13.148], [8.135, 1.452, 16.567], [6.14, 8.793, 19.585], [0.394, 2.906, 18.907], [4.767, 9.342, 17.558], [8.368, 7.113, 17.467], [5.943, 9.348, 15.054], [9.369, 7.36, 12.456], [9.218, 8.488, 21.887], [3.729, 3.047, 17.382], [3.233, 4.628, 13.189], [5.926, 9.863, 18.541], [8.106, 0.997, 11.363], [5.014, 2.193, 16.589], [2.1, 3.622, 20.585], [4.192, 3.011, 18.975], [6.633, 5.045, 16.006]]}, "run_times": ["melt and quench of 2 cells with the learned potential PET-MAD, 64 runs (186 atoms): 2,482 to 6,458 s each on 4 vCPUs (AMD EPYC, Intel Xeon).", "r²SCAN relaxation, 127 runs (186 atoms): 178 to 1,046 s each on 16 vCPUs (AMD EPYC, Intel Xeon).", "HSE06 single point, 4 runs (186 atoms): 775 to 1,343 s each on 16 vCPUs (AMD EPYC, Intel Xeon)."]}